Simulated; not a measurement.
{"formula": "La2ZnTiO6", "space_group": "P2_1/c", "property": "surface energy and band edges", "of": {"face": "(0 1 0)", "termination": "O, with O at 0.10 Å and La at 1.02 Å beneath it as cut"}, "method": {"name": "r²SCAN on a slab, with HSE06 for the band edges that are marked so", "program": "dft", "known_error": "In our tests on ten faces, ionisation energies were on average 0.4 eV off in HSE06 and 0.8 in r²SCAN, and up to 1.1 and 1.7 too low (MgO), and seven faces' affinities 0.3 and 0.4 eV off on average, and up to 0.9 and 1.2; the surface energy is untested."}, "notes": ["The cut breaks 13.7 La–O (2.53 to 2.67 Å), 4.6 Ti–O (1.97 Å) and 4.6 Zn–O (2.10 Å) bonds per nm², for the two new faces together.", "The slab is bare and stoichiometric. A learned potential (PET-OMat) chose its cut and starting positions, from which r²SCAN relaxed it, with its middle held. A reconstruction may have been missed.", "The remaining notes are on the crystal's structure and ground state.", "In a wide-gap oxide of Ti, V, Nb, Ta, Mo or W, the gap in r²SCAN is typically 0 to 15% below the measured edge of absorption, by our tests."], "values": {"surface_energy_J_per_m2": 1.16, "ionisation_energy_eV": 6.09, "electron_affinity_eV": 2.74, "ionisation_energy_hse06_eV": 6.87, "electron_affinity_hse06_eV": 2.18, "gap_at_face_eV": 3.36, "tensile_surface_stress_averaged_over_directions_N_per_m": 1.1, "outer_atoms_move_out_from_slab_middle_A": {"O": -0.27}}, "structure": {"cell": {"a": 5.568, "b": 5.629, "c": 9.651, "beta": 125.17}, "sites": [["La", "4e", 0.2572, 0.0387, 0.7492], ["Zn", "2a", 0, 0, 0], ["Ti", "2d", 0.5, 0, 0.5], ["O", "4e", 0.1773, 0.0205, 0.2588], ["O", "4e", 0.2628, 0.7023, 0.0421], ["O", "4e", 0.3433, 0.2192, 0.0446]], "relaxed_in": "r²SCAN", "starting_structure": "a measured one from the Crystallography Open Database", "slab": {"atoms": 60, "thickness_A": 16.9, "surface_cell": {"a": 5.57, "b": 7.89, "gamma": 90.1}}}, "ground_state": {"method": "r²SCAN", "program": "dft", "energy_above_hull_meV_per_atom": 0, "magnetic_order": "none"}, "run_times": {"this_property": ["The learned potential PET-OMat, first guess at the structure, which DFT may not use (20 atoms): 14 s on 4 vCPUs (AMD EPYC).", "The learned potential PET-OMat, screening and relaxations of candidate slabs, 4 runs (at most 128 atoms): from 68 s (1 face) to 10 min (14 faces) on 16 vCPUs, summing to 15 min.", "r²SCAN relaxation in a fixed cell, 8 runs (9 k-points, cell with vacuum): from 27 s (40 atoms, 8 steps) to 63 s (60 atoms, 7 steps) on 16 vCPUs (AMD EPYC), summing to 5.6 min.", "r²SCAN single point, 8 runs (cell with vacuum): from 18 s (40 atoms, 12 k-points) to 49 s (60 atoms, 16 k-points) on 16 vCPUs (AMD EPYC), summing to 4.0 min.", "r²SCAN single point, 7 runs: from 20 s (20 atoms, 60 k-points) to 39 s (40 atoms, 6 k-points, cell with vacuum) on 4 vCPUs (AMD EPYC), summing to 3.7 min.", "r²SCAN single point with band energies, 4 runs (60 atoms, cell with vacuum): from 81 s (12 k-points, bands at 22 k-points) to 1.7 min (16 k-points, bands at 28 k-points) on 16 vCPUs (AMD EPYC), summing to 5.9 min.", "r²SCAN single point with band energies, 2 runs (20 atoms, bands at 1 k-point): 11 s (24 k-points) and 11 s (36 k-points) on 4 vCPUs (AMD EPYC).", "HSE06 single point with band energies (20 atoms, 24 k-points, bands at 5 k-points): 29 s on 16 vCPUs (AMD EPYC).", "HSE06 single point, 4 runs (40 atoms, cell with vacuum): from 10 min (9 k-points) to 14 min (6 k-points) on 16 vCPUs (AMD EPYC), summing to 49 min.", "Together these used 22 vCPU-hours.", "These runs were for 4 cuts of its faces together."]}}